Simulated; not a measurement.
{"formula": "Rb2KBiF6", "space_group": "Fm-3m", "property": "Seebeck coefficient against doping and temperature", "of": {"carriers": "electrons"}, "method": {"name": "Boltzmann equation at a constant relaxation time, on HSE06's bands with spin–orbit coupling, as our own script fitted them to its levels and r²SCAN's", "program": "The DFT code and BoltzTraP2 26.3.1", "known_error": "In our only tests with gaps over 1 eV in r²SCAN, on three oxides and TiCoSb, whose gaps reach 2.2 eV, it fell short of all 14 measured coefficients, typically by a third."}, "notes": ["BoltzTraP2 interpolated the bands from 28 k-points that symmetry leaves distinct, and misses further points near the edges by about 1 meV.", "Each mass is that of one parabolic band with as many electrons and the same conductivity or Seebeck coefficient.", "While one sign of carrier conducts, the coefficient depends on how the relaxation time changes with energy, and not on its length. The second set of values has scattering in proportion to the density of states, which in doped crystals missed measurements by more, nearly always falling short, and sometimes had the wrong sign.", "The highest power factor is sought among the dopings of 10¹⁷ to 10²¹ per cm³ that give the coefficient the carriers' own sign, and leave the Fermi level within 0.5 eV of the gap.", "Doping only moves the Fermi level in the static crystal's bands, which is crude at 10²¹ per cm³. Phonon drag and polarons are left out, and whether the crystal can be so doped or so heated isn't calculated.", "The remaining notes are on the crystal's structure and ground state.", "A real form can lie above another if it is made at high pressure or temperature. DFT can also misrank two forms, as r²SCAN puts rutile above anatase, and hcp Co above bcc.", "Without spin–orbit coupling, the gap in r²SCAN of a compound of Pb, Bi or Po can be far wider than the real one, as it is in PbTe and Bi₂Te₃.", "With spin–orbit coupling a gap in r²SCAN is usually too narrow, so it needn't be nearer the real one than the gap without."], "caution": "Some of these results are doubtful; see the notes after them.", "structure": {"cell": {"a": 9.486}, "sites": [["Rb", "8c", 0.25, 0.25, 0.25], ["K", "4a", 0, 0, 0], ["Bi", "4b", 0.5, 0.5, 0.5], ["F", "24e", 0.2633, 0, 0]], "relaxed_in": "r²SCAN", "starting_structure": "a measured one from the Crystallography Open Database"}, "values": {"net_doping_per_cm3": [1e+18, 1e+19, 1e+20, 1e+21], "seebeck_coefficient_microvolt_per_K": {"300 K": [-775, -576, -378, -176], "600 K": [-793, -595, -396, -190], "900 K": [-795, -596, -397, -191]}, "seebeck_coefficient_with_scattering_by_density_of_states_microvolt_per_K": {"300 K": [-785, -586, -389, -194], "600 K": [-806, -607, -408, -203], "900 K": [-804, -606, -407, -200]}, "conductivity_over_relaxation_time_1e18_per_ohm_m_s": {"300 K": [0.0051, 0.051, 0.51, 4.8], "600 K": [0.0039, 0.038, 0.38, 3.6], "900 K": [0.003, 0.03, 0.3, 2.8]}, "fermi_level_above_the_conduction_band_bottom_eV": {"300 K": [-0.19, -0.13, -0.07, 0.0], "600 K": [-0.41, -0.29, -0.17, -0.04], "900 K": [-0.64, -0.46, -0.28, -0.09]}, "conductivity_mass_in_electron_masses": {"300 K": [5.5, 5.5, 5.5, 5.9], "600 K": [7.3, 7.3, 7.4, 7.8], "900 K": [9.4, 9.4, 9.5, 10]}, "seebeck_mass_in_electron_masses": {"300 K": [8.8, 8.8, 8.7, 7.8], "600 K": [5.1, 5.1, 5.0, 4.4], "900 K": [3.4, 3.4, 3.4, 3.0]}, "highest_power_factor_over_relaxation_time_1e10_W_per_m_K2_s": {"300 K": 15, "600 K": 13, "900 K": 10}, "doping_at_that_power_factor_per_cm3": {"300 K": 9e+20, "600 K": 9e+20, "900 K": 9e+20}, "seebeck_coefficient_at_that_power_factor_microvolt_per_K": {"300 K": -190, "600 K": -201, "900 K": -202}, "gap_of_these_bands_eV": 5.42}, "ground_state": {"method": "r²SCAN", "program": "dft", "energy_above_hull_meV_per_atom": 50, "magnetic_order": "none"}, "notes_on_the_results": {"notes": ["The electrons are so heavy that they may hop rather than move in bands, which the calculation assumes.", "The bands are r²SCAN's, corrected by a fit to HSE06's own levels at 29 k-points. Near the edges the fit misses a point that is left out of it by about 1 meV, on average.", "The bands have a gap of 5.42 eV, against a gap of 4.53 eV in r²SCAN with spin–orbit coupling.", "Within 0.3 eV of their bottom, the conduction bands have minima at L (4 valleys). Valleys with a barrier of under 15 meV between them count as one.", "The remaining notes are on the crystal's structure and ground state.", "Another structure of this formula, one from Alexandria in space group P2_1/c, lies 43 meV per atom below the crystal."]}, "run_times": {"this_property": ["r²SCAN+SOC single point with band energies, 2 runs (10 atoms, 4×4×4 k-mesh): 9 s (bands at 16 k-points) and 17 s (bands at 48 k-points) on 16 vCPUs (AMD EPYC).", "r²SCAN+SOC single point with band energies (10 atoms, 4×4×4 k-mesh, bands at 3 k-points): 9 s on 4 vCPUs (AMD EPYC).", "Gaussian-process model of a hybrid's correction to the bands, 2 runs: 1 to 2 s each on 4 vCPUs (AMD EPYC).", "HSE06+SOC single point with band energies (10 atoms, 16 k-points, bands at 26 k-points, light settings): 66 s on 16 vCPUs (Intel Xeon).", "BoltzTraP2, band interpolation and Boltzmann transport (10 atoms, 3 bands, 28 irreducible k-points): 3 s on 4 vCPUs (AMD EPYC).", "BoltzTraP2, band interpolation and search for valleys (10 atoms, 3 bands, 28 irreducible k-points): 2 s on 4 vCPUs (AMD EPYC).", "Together these used 26 vCPU-minutes."]}}